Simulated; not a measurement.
{"formula": "KInP2O7", "space_group": "P2_1/c", "property": "spin–orbit splittings at the band edges", "method": {"name": "r²SCAN with spin–orbit coupling", "program": "dft", "known_error": "In our tests on 11 semiconductors with no atom heavier than tellurium, r²SCAN's split-off energies were typically 5% under the measured ones (in Carrier and Wei, arXiv:cond-mat/0403409), while its gaps are usually too narrow, and its spin splittings have had only one test against measurement (Sakano et al., arXiv:1205.3005)."}, "notes": ["The bands, and so the gap, were made self-consistent with spin–orbit coupling, with no atom moved.", "The crystal has an inversion, which with time reversal keeps every level twofold, so no band's spins are split.", "Coordinates of k are in the reciprocal axes of the conventional cell.", "The remaining notes are on the crystal's structure and ground state.", "The gap in r²SCAN is typically 20 to 30% too narrow, by our tests."], "structure": {"cell": {"a": 7.421, "b": 10.495, "c": 8.462, "beta": 106.81}, "sites": [["K", "4e", 0.1717, 0.1781, 0.0604], ["In", "4e", 0.2351, 0.5983, 0.2576], ["P", "4e", 0.1293, 0.6013, 0.8227], ["P", "4e", 0.4446, 0.6411, 0.6945], ["O", "4e", 0.0109, 0.0027, 0.2156], ["O", "4e", 0.0689, 0.7316, 0.7448], ["O", "4e", 0.1285, 0.5968, 0.999], ["O", "4e", 0.3235, 0.6075, 0.5229], ["O", "4e", 0.3427, 0.5757, 0.8192], ["O", "4e", 0.3586, 0.0846, 0.7611], ["O", "4e", 0.4623, 0.717, 0.2359]], "relaxed_in": "r²SCAN", "starting_structure": "a measured one from the Crystallography Open Database"}, "values": {"r²SCAN_gap_without_the_coupling_eV": 4.84, "r²SCAN_gap_with_the_coupling_eV": 4.84, "valence_top_at": "near k = (0.38, 0, 0.04)", "conduction_bottom_at": "Γ", "valence_spin_splitting_meV": 0, "valence_spin_splitting_coefficient_α_eV_Å": 0, "conduction_spin_splitting_meV": 0, "conduction_spin_splitting_coefficient_α_eV_Å": 0}, "ground_state": {"method": "r²SCAN", "program": "dft", "energy_above_hull_meV_per_atom": 0, "magnetic_order": "none"}, "notes_on_the_results": {"notes": ["Without the coupling, neither edge is a threefold level that lies clear of the other bands, so no split-off energy is given."]}, "run_times": {"this_property": ["r²SCAN+SOC single point with band energies (44 atoms, 20 k-points, with a search for the band edges over many further k-points): 56 s on 16 vCPUs (AMD EPYC)."]}}